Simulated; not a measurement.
{"formula": "Mg16TaAl12", "space_group": "R3m", "property": "orbital make-up of the electronic states", "method": {"name": "r²SCAN, with Löwdin's projections of the states", "program": "our DFT code", "known_error": "In our tests on 61 crystals, our DFT code and VASP agreed within 0.05 eV on a centre and 1 point on a share nine times in ten, but another choice of orbitals often changes a share by 10 to 60% of itself, and typically moves a centre by 0.1 eV, or by 0.3 for an early metal's d and 0.7 for a metal's p."}, "notes": ["Our DFT code projects the states on free atoms' orbitals, made orthogonal by Löwdin's method, and our own script averages over energy, so counts and shares are approximate.", "A shell's centre is the mean energy of the middle 80% of its filled states, over all its element's atoms, and its marks are the means around their 10% and 90% points. Its count includes its share of the bonds, so a formally empty shell has one too.", "Energies are from the Fermi level, and states are counted down to −17 eV. A shell may have gaps between its marks, so its centre is a mean and needn't be a level. Weight in a distant band can pull a mark far out, and the centre too.", "Densities of states are of both spins, and are converged to about 5%, except beside narrow peaks and in dips. Those at the Fermi level are averaged over about 0.1 eV, so beside a steep edge they take in its tail.", "These states are calculated without spin–orbit coupling, which would split Ta 5d."], "caution": "Some of these results are doubtful; see the notes after them.", "values": {"filled_shells": {"Ta 5d": {"electrons_per_atom": 4.4, "centre_eV": -1.85, "lower_mark_eV": -4.7, "upper_mark_eV": -0.3}, "Al 3p": {"electrons_per_atom": 3.0, "centre_eV": -3.38, "lower_mark_eV": -6.7, "upper_mark_eV": -1.0}}, "states_at_the_fermi_level_per_eV_per_atom": 0.39, "mean_states_per_eV_per_atom_in_ranges_from_the_fermi_level": {"−1.5 to 0 eV": 0.34, "−0.3 to 0 eV": 0.31, "0 to 0.3 eV": 0.46, "0 to 1.5 eV": 0.45}, "shares_at_the_fermi_level_percent": {"Al 3p": 33, "Ta 5d": 14, "the rest": 53}, "states_at_the_fermi_level_per_eV_per_atom_of_its_element": {"Ta 5d": 1.56, "Al 3p": 0.32}}, "structure": {"cell": {"a": 14.883, "c": 8.705}, "sites": [["Mg", "3a", 0, 0, 0], ["Mg", "9b", 0.1073, 0.8927, 0.4859], ["Mg", "9b", 0.1124, 0.8876, 0.8745], ["Mg", "9b", 0.1975, 0.8025, 0.1108], ["Mg", "18c", 0.0332, 0.3607, 0.3546], ["Ta", "3a", 0, 0, 0.3592], ["Al", "9b", 0.212, 0.788, 0.5899], ["Al", "9b", 0.2732, 0.7268, 0.3403], ["Al", "18c", 0.0009, 0.1774, 0.1836]], "relaxed_in": "r²SCAN", "starting_structure": "a calculated one from the Alexandria database"}, "ground_state": {"method": "r²SCAN", "program": "our DFT code", "energy_above_hull_meV_per_atom": 72, "magnetic_order": "none"}, "notes_on_the_results": {"notes": ["Within 1.5 eV of the Fermi level the density of states, per eV and atom and averaged over about 0.1 eV, is highest (0.51) at +0.80 eV. Within 1.5 eV of the Fermi level it is lowest (0.25) at −0.75 eV.", "The rest of the states lies in shells that aren't named, such as most elements' outer s, or in no orbital, as between the atoms. At the Fermi level it is so large that the named shells are a poor description. Most metals' empty p shells aren't projected on, so their neighbours' counts and shares take in part of that weight."]}, "run_times": {"this_property": ["Our DFT code, r²SCAN single point with density of states (29 atoms, 5×5×5 k-mesh, 9×9×9 k-mesh for the density of states): 2.2 min on 16 vCPUs (Intel Xeon)."]}}